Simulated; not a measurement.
{"material": "amorphous SiO₂/largely crystalline HfO₂ with an oxide layer of Tl", "family": "dipole layers between amorphous silica and largely crystalline hafnia", "design": {"dopant": "Tl", "codopant": null, "share": 50}, "added_cations_1e14_per_cm2": {"Tl": 7.26}, "method": "Learned potentials made this structure. NEP89 quenched the two films, and PET-MAD relaxed them, and then, with every mass set to 25 u, melted the middle of the stack at 5000 K, held it at 3200 K for 4.5 ps, cooled it to 1400 K in 9 ps and then to 100 K, and relaxed it. r²SCAN at 500 eV (PAW, Γ point, dipole correction) then relaxed it for up to 12 steps, towards 0.12 eV/Å. Atoms tagged 0 stayed where the potentials put them, and those tagged 2 moved as one body. The undoped stacks' and crystalline oxides' values were calculated beforehand in the DFT code, with the same PAW files. A threshold shift is the vacuum step of a blank, which is the same stack with a layer of HfO₂, less this stack's.", "check_against_measurements": "This method missed its check: for six elements, differences between mean shifts were 0.32 V off, where 0.25 was allowed and predicting no change gives 0.44. That supports a large change's direction, and not its size. The other quantities are unchecked. No measured shift was compared for Tl.", "limits": "There is no silicon channel, gate metal or fixed charge, and the layer was put at the interface by hand. The potentials have no explicit long-range electrostatics. PET-MAD's energies favour large dipoles more than r²SCAN's do, so it probably exaggerates differences between layers. The slab's free faces can set its gap. The melt's height is fixed by an assumed volume for each oxide, which the added thickness mostly repeats.", "note": "This is one small glass. Its step scatters from glass to glass by 0.6 to 1.2 V, depending on the layer, so only the mean of many is a prediction. A state's shares are as the DFT code divides it among the atoms, and another division would give other shares.", "zero_of_the_shifts": "The blank only adds HfO₂ to HfO₂, which should shift nothing, yet its vacuum step lies 0.26 ± 0.05 V from that of the stack with no layer, for an unknown cause. So the zero of these shifts is unsure by about that much, and those from the blank were mostly more negative than the measured ones.", "threshold_shift_of_all_cells_V": {"mean": -1.111, "standard_error": 0.082, "cells": 122, "mean_from_the_stack_with_no_layer": -0.859}, "r2SCAN": {"vacuum_step_hafnia_less_silica_eV": -0.571, "slab_gap_eV": 3.2, "highest_filled_state_shares": {"Si": 0.0, "O": 0.61, "Hf": 0.03, "Tl": 0.36}, "lowest_empty_state_shares": {"Si": 0.02, "O": 0.34, "Hf": 0.06, "Tl": 0.59}, "threshold_shift_V": -0.902, "largest_force_left_eV_per_angstrom": 0.218, "dopants": {"Tl": {"effective_coordination_number": 2.91, "oxygen_bond_angstrom": 2.55, "share_of_its_oxygens_on_Si": 0.47, "share_of_its_oxygens_on_Hf": 0.53}}, "Si_O_Si_bridges": 46, "oxygens_on_one_Si": 4, "O_O_bonds": 0}, "structure_from_the_learned_potentials": {"cell_angstrom": [10.5, 10.5, 29.0], "elements": "Si Si O O O O O Si O O Si O O O Si O O O Si O O Si Si O O O O Si O O O O Si O Si O Si O Si O O O O O Si O Si Si Si O O Si Si O O O O O O Si O O O O O Si O Si Si O Si O O O O Hf O Hf Hf Hf O O O O O O Hf Hf Hf O O O Hf Hf Hf O O O O O Hf O O O O Hf Hf O O Hf O Hf O O O Hf Hf O O O Hf Hf O O Hf O Hf Hf O Hf O Hf O O O O O O O O O O O O O Tl Tl Tl O Tl Tl Tl O O Tl Tl", "tags": "000111010100000011001001000110110001111011011111100000000101101100010110222122122112112112122112112122221111222212121212121111222122111111112222111111111111", "positions_angstrom": [[7.484, 8.54, 6.164], [7.099, 0.85, 6.153], [1.597, 6.34, 5.822], [5.452, 0.238, 11.835], [5.414, 4.406, 12.031], [8.199, 0.019, 11.495], [4.735, 9.194, 8.831], [1.427, 9.328, 12.568], [6.748, 2.186, 5.286], [0.256, 0.89, 11.014], [2.865, 2.581, 6.289], [6.34, 3.605, 7.397], [8.898, 7.745, 6.211], [1.711, 3.65, 5.852], [1.023, 4.974, 6.464], [5.766, 0.5, 7.052], [3.978, 6.483, 11.13], [7.949, 4.71, 11.883], [5.43, 6.338, 5.928], [4.28, 2.982, 5.649], [6.91, 2.366, 11.144], [6.027, 9.98, 8.303], [9.657, 0.68, 7.983], [9.914, 3.14, 11.428], [5.428, 6.012, 7.543], [2.886, 7.628, 7.779], [1.308, 4.886, 8.066], [3.936, 4.864, 11.438], [1.529, 6.284, 10.303], [9.919, 5.189, 6.272], [6.659, 0.347, 9.484], [10.162, 5.642, 12.659], [6.574, 5.019, 8.18], [10.076, 2.051, 8.777], [5.82, 3.424, 5.856], [1.611, 2.972, 10.066], [6.775, 0.742, 11.03], [2.89, 4.569, 12.592], [2.569, 7.261, 11.029], [6.456, 7.503, 5.498], [3.743, 1.509, 10.364], [9.792, 5.171, 9.975], [7.07, 8.876, 7.712], [2.039, 7.774, 12.486], [6.708, 3.97, 11.161], [6.565, 4.687, 9.731], [9.552, 4.709, 11.524], [3.874, 0.842, 11.884], [9.676, 10.211, 10.808], [3.097, 2.569, 7.889], [2.08, 8.963, 5.693], [1.762, 10.338, 6.523], [2.645, 7.499, 6.174], [8.332, 1.097, 7.173], [2.472, 10.2, 7.967], [7.482, 9.965, 5.352], [10.321, 6.966, 8.222], [2.593, 8.6, 10.14], [4.007, 6.961, 5.485], [0.529, 5.828, 9.154], [2.672, 10.243, 12.024], [2.395, 1.121, 5.768], [9.483, 10.056, 9.187], [3.848, 4.108, 9.989], [0.201, 0.15, 6.852], [9.241, 6.435, 7.101], [7.943, 5.784, 7.792], [0.19, 2.314, 10.274], [3.154, 8.936, 8.701], [0.992, 9.795, 14.016], [3.103, 2.749, 9.51], [5.884, 4.93, 5.2], [5.605, 4.196, 21.783], [5.608, 7.696, 21.777], [8.133, 0.703, 21.978], [0.065, 7.708, 19.624], [8.13, 7.701, 21.974], [4.349, 0.696, 23.361], [5.348, 0.692, 19.633], [9.598, 4.198, 23.373], [2.879, 7.693, 21.968], [10.496, 9.058, 11.629], [4.203, 5.952, 19.92], [0.358, 0.709, 21.779], [3.748, 1.755, 13.18], [1.514, 5.937, 20.11], [4.35, 4.194, 23.366], [8.022, 2.454, 18.606], [2.759, 9.446, 18.536], [5.639, 2.448, 23.74], [9.492, 2.463, 20.0], [0.354, 4.196, 21.79], [9.599, 7.699, 23.362], [8.003, 5.922, 18.279], [0.104, 4.2, 19.618], [3.199, 2.442, 23.795], [9.502, 9.469, 19.842], [9.22, 4.072, 18.032], [0.39, 9.451, 23.724], [3.92, 7.698, 18.074], [1.767, 9.447, 22.256], [0.357, 7.695, 21.779], [2.883, 0.699, 21.97], [3.2, 9.444, 23.782], [9.5, 5.926, 19.766], [0.082, 0.696, 19.63], [5.369, 4.216, 19.638], [6.733, 4.116, 18.167], [8.449, 5.954, 23.794], [9.602, 0.7, 23.364], [5.61, 0.706, 21.781], [1.763, 2.446, 22.269], [1.461, 7.706, 18.139], [5.638, 9.447, 23.728], [3.926, 4.212, 18.088], [7.015, 5.949, 22.266], [2.77, 2.454, 18.512], [8.13, 4.2, 21.986], [1.481, 4.204, 18.125], [3.2, 5.949, 23.792], [5.363, 7.683, 19.652], [7.017, 9.451, 22.265], [1.527, 2.459, 20.097], [9.165, 0.784, 18.101], [7.995, 9.484, 18.312], [4.226, 2.444, 19.896], [4.348, 7.694, 23.356], [1.762, 5.944, 22.268], [8.452, 9.45, 23.792], [2.759, 5.946, 18.523], [0.389, 5.951, 23.74], [7.015, 2.45, 22.271], [6.731, 9.479, 20.033], [1.516, 9.45, 20.117], [6.675, 7.642, 18.152], [7.748, 9.388, 16.295], [6.73, 5.927, 20.079], [9.198, 7.749, 18.074], [6.735, 2.439, 20.165], [3.921, 0.681, 18.058], [8.451, 2.449, 23.8], [5.638, 5.948, 23.733], [0.391, 2.446, 23.743], [2.879, 4.195, 21.984], [4.21, 9.446, 19.921], [6.112, 7.467, 15.733], [9.749, 8.043, 15.687], [1.549, 5.722, 14.158], [1.473, 0.686, 18.144], [8.45, 7.423, 12.758], [6.631, 0.731, 15.506], [8.934, 4.096, 15.402], [6.672, 0.837, 18.111], [8.014, 6.0, 16.257], [4.491, 3.627, 14.409], [1.753, 1.346, 14.782]]}, "structure_after_r2SCAN": {"cell_angstrom": [10.5, 10.5, 29.0], "elements": "Si Si O O O O O Si O O Si O O O Si O O O Si O O Si Si O O O O Si O O O O Si O Si O Si O Si O O O O O Si O Si Si Si O O Si Si O O O O O O Si O O O O O Si O Si Si O Si O O O O Hf O Hf Hf Hf O O O O O O Hf Hf Hf O O O Hf Hf Hf O O O O O Hf O O O O Hf Hf O O Hf O Hf O O O Hf Hf O O O Hf Hf O O Hf O Hf Hf O Hf O Hf O O O O O O O O O O O O O Tl Tl Tl O Tl Tl Tl O O Tl Tl", "tags": "000111010100000011001001000110110001111011011111100000000101101100010110222122122112112112122112112122221111222212121212121111222122111111112222111111111111", "positions_angstrom": [[7.484, 8.54, 6.164], [7.099, 0.85, 6.153], [1.597, 6.34, 5.822], [5.465, 0.184, 11.794], [5.402, 4.432, 12.029], [8.212, 0.053, 11.49], [4.735, 9.194, 8.831], [1.438, 9.335, 12.583], [6.748, 2.186, 5.286], [0.276, 0.908, 11.01], [2.865, 2.581, 6.289], [6.34, 3.605, 7.397], [8.898, 7.745, 6.211], [1.711, 3.65, 5.852], [1.023, 4.974, 6.464], [5.766, 0.5, 7.052], [3.975, 6.487, 11.121], [7.944, 4.688, 11.837], [5.43, 6.338, 5.928], [4.28, 2.982, 5.649], [6.864, 2.365, 11.124], [6.027, 9.98, 8.303], [9.657, 0.68, 7.983], [9.915, 3.147, 11.41], [5.428, 6.012, 7.543], [2.886, 7.628, 7.779], [1.308, 4.886, 8.066], [3.917, 4.866, 11.447], [1.52, 6.298, 10.296], [9.919, 5.189, 6.272], [6.682, 0.347, 9.465], [10.148, 5.67, 12.598], [6.574, 5.019, 8.18], [10.076, 2.051, 8.777], [5.82, 3.424, 5.856], [1.626, 2.975, 10.064], [6.781, 0.743, 11.008], [2.818, 4.603, 12.551], [2.564, 7.264, 11.033], [6.456, 7.503, 5.498], [3.76, 1.49, 10.324], [9.787, 5.148, 9.929], [7.07, 8.876, 7.712], [2.05, 7.786, 12.489], [6.673, 3.969, 11.153], [6.55, 4.685, 9.722], [9.554, 4.72, 11.486], [3.895, 0.838, 11.852], [9.7, 10.225, 10.82], [3.097, 2.569, 7.889], [2.08, 8.963, 5.693], [1.762, 10.338, 6.523], [2.645, 7.499, 6.174], [8.332, 1.097, 7.173], [2.472, 10.2, 7.967], [7.482, 9.965, 5.352], [10.321, 6.966, 8.222], [2.598, 8.601, 10.139], [4.007, 6.961, 5.485], [0.531, 5.828, 9.149], [2.676, 10.259, 12.011], [2.395, 1.121, 5.768], [9.498, 10.061, 9.195], [3.86, 4.105, 9.991], [0.201, 0.15, 6.852], [9.241, 6.435, 7.101], [7.943, 5.784, 7.792], [0.202, 2.325, 10.264], [3.154, 8.936, 8.701], [1.059, 9.836, 14.037], [3.117, 2.752, 9.508], [5.884, 4.93, 5.2], [4.59, 4.213, 20.891], [4.592, 7.714, 20.884], [7.118, 0.72, 21.085], [-0.92, 7.72, 18.768], [7.115, 7.718, 21.082], [3.334, 0.713, 22.468], [4.342, 0.705, 18.733], [8.583, 4.216, 22.48], [1.864, 7.71, 21.075], [10.516, 9.091, 11.649], [3.194, 5.96, 19.011], [-0.657, 0.726, 20.887], [3.84, 1.783, 13.123], [0.51, 5.974, 19.206], [3.335, 4.211, 22.474], [7.019, 2.462, 17.745], [1.767, 9.47, 17.614], [4.623, 2.465, 22.848], [8.475, 2.464, 19.141], [-0.661, 4.213, 20.897], [8.584, 7.716, 22.469], [7.034, 5.939, 17.382], [-0.894, 4.215, 18.758], [2.184, 2.459, 22.903], [8.489, 9.498, 18.959], [8.225, 4.079, 17.212], [-0.625, 9.468, 22.831], [2.914, 7.712, 17.189], [0.752, 9.464, 21.364], [-0.659, 7.712, 20.886], [1.868, 0.716, 21.078], [2.185, 9.461, 22.889], [8.497, 5.94, 18.899], [-0.914, 0.717, 18.747], [4.363, 4.239, 18.749], [5.73, 4.132, 17.276], [7.434, 5.971, 22.902], [8.587, 0.717, 22.472], [4.594, 0.723, 20.889], [0.748, 2.463, 21.377], [0.428, 7.73, 17.214], [4.623, 9.464, 22.836], [2.944, 4.222, 17.164], [6.0, 5.966, 21.374], [1.762, 2.47, 17.632], [7.115, 4.217, 21.094], [0.474, 4.216, 17.25], [2.185, 5.966, 22.9], [4.362, 7.699, 18.742], [6.002, 9.468, 21.372], [0.508, 2.479, 19.214], [8.181, 0.813, 17.204], [7.012, 9.487, 17.457], [3.217, 2.468, 19.003], [3.332, 7.711, 22.464], [0.747, 5.961, 21.376], [7.436, 9.467, 22.9], [1.766, 5.963, 17.6], [-0.626, 5.968, 22.848], [5.999, 2.467, 21.379], [5.718, 9.474, 19.147], [0.513, 9.45, 19.208], [5.684, 7.671, 17.227], [6.982, 9.379, 15.397], [5.717, 5.953, 19.172], [8.21, 7.755, 17.238], [5.716, 2.458, 19.273], [2.926, 0.714, 17.16], [7.436, 2.466, 22.908], [4.623, 5.965, 22.84], [-0.625, 2.463, 22.851], [1.864, 4.212, 21.091], [3.202, 9.468, 19.006], [5.351, 7.566, 14.767], [9.352, 8.136, 15.127], [1.516, 5.76, 14.119], [0.474, 0.713, 17.274], [7.961, 7.272, 12.501], [6.648, 0.957, 14.658], [8.656, 4.162, 14.752], [5.697, 0.822, 17.239], [7.2, 5.964, 15.371], [4.54, 3.805, 14.595], [1.737, 1.552, 14.45]]}, "run_times": ["melt and quench of 2 cells with the learned potential PET-MAD, 64 runs (156 atoms): 1,839 to 5,260 s each on 4 vCPUs (AMD EPYC, Intel Xeon).", "r²SCAN relaxation, 122 runs (156 atoms): 89 to 1,435 s each on 16 vCPUs (AMD EPYC, Intel Xeon).", "HSE06 single point, 4 runs (156 atoms): 441 to 870 s each on 16 vCPUs (AMD EPYC, Intel Xeon)."]}